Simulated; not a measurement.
{"pair": "Br–Pd", "atomic_numbers": [35, 46], "series": ["Short-range repulsion between Br and another atom", "Short-range repulsion between Pd and another atom"], "about": "The energy of two neutral atoms as they're pushed together, over that of the separate atoms in the same method. It sets how an ion scatters and slows in plasma etching, sputtering and implantation. Each value is that of the lowest electronic state found with the nuclei at rest. A real collision can be too fast to stay in that state, and can eject electrons, and in a solid the neighbours change the last few eV.", "method": "All-electron calculations in PySCF, spin-unrestricted, with scalar relativity (spin-free X2C), Gaussian nuclei, density fitting and no spin–orbit coupling. The basis is Dyall's uncontracted all-electron triple-zeta one, to which we added even-tempered diffuse functions, and d and f functions in its gaps. It has no counterpoise correction. Of the functionals, r²SCAN is the main one, and only ωB97M-V has a term for dispersion.", "search": "At each distance r²SCAN searched the spins and the numbers of filled σ, π, δ and φ orbitals, in the like double-zeta basis, with real orbitals and the symmetry C2v. It moved one electron at a time, tried the neighbouring distances' configurations and orbitals, and tried opposite spins on the two atoms. The other methods ranked up to twelve of its configurations within 2 eV of its lowest, in that basis. Its own lowest few and each of theirs were then run in the triple-zeta basis, where each method gives its lowest. They all start from r²SCAN's orbitals, so they can miss a state that it puts higher or lacks, as where Hartree–Fock would part the two spins further, or slide into another of the same symmetry. No solution's stability was tested, so one may be a saddle point, and too high. For each free atom, up to eight within 2 eV were run in every method. A d-block atom was also run from every high-spin filling of its s and d orbitals, and of their hybrids. Under about 100 eV, Hartree–Fock then made a like search of its own for the pair, and gives the lower of its two results. MP2 and CCSD(T) weren't run on that search's states.", "correlated_methods": "CCSD(T) is unrestricted MP2 in the triple-zeta basis, plus the difference between CCSD(T) and MP2 in the double-zeta one, without its highest empty orbitals. For the pair it's the lowest over the configurations that are lowest in r²SCAN, ωB97M-V or MP2. A run with an amplitude over 0.6 has broken down, and isn't counted, for the pair or for an atom. CCSD(T) also needs the same Hartree–Fock determinant in both bases. So under 100 eV it isn't given where a jump in the difference between their MP2 correlation energies suggests otherwise, as at about 0.2% of points. MP2 and CCSD(T) correlate the outer 35 of the 81 electrons, and are given only at distances where a gap still lies between those and the rest. In MP2 tests of four heavy pairs that freeze shallow shells, that raised the repulsion by up to 4% at 20 to 110 eV, and by up to 16% at a few eV.", "formulas": "ZBL, Kr–C and Molière aren't calculations of this pair. They're the general screened Coulomb formulas that simulators of sputtering and implantation use, with the last two on Firsov's screening length, as in SDTrimSP's manual (Mutzke et al., report IPP 2019-02).", "numerical_checks": "A sample of 89 pairs was searched again, about twice as widely. Atoms with open d shells are the hardest to search, and there is one such atom in 39 of those pairs, and two in 14. Of the sample's 1845 distances, the second search was over 0.05 eV lower at 5 (at worst by 0.08 eV, for Mg–La at 2.2 Å, or 4% of its energy of 2.11 eV), and the first at 4 (at worst by 0.12 eV, for Br–Zr at 2 Å, or 7.1% of its energy of -1.67 eV). At 24 test geometries of 12 pairs, a much finer grid, exact integrals on the same density, and dropping fewer nearly dependent functions each moved r²SCAN's repulsion by at most 0.004 eV, and at most 0.7%.", "lab_check": "This sort of pair hasn't been checked against measurements, which we have only for pairs of noble gases. Pairs of noble gases missed our check against 26 curves of 14 pairs, which were fitted to the scattering of fast beams between 1954 and 1974, and mostly come from one review (Leonas, Sov. Phys. Usp. 15, 266 (1973)). At the middles of those curves, from 0.4 to 78 eV, r²SCAN's closest approach is off by a mean 5.4% (the mark was 5%, the signed mean is +3.7% and the worst 13%), CCSD(T)'s by 5.4% and the ZBL formula's by 9.7%. In its changes between pairs, of a mean 0.61 Å, r²SCAN is off by 21% (the mark was a third), with the right sign in 219 of the 222 over 0.1 Å.", "doubts": ["Some of these results are doubtful; see the notes after them."], "free_atoms_in_r²SCAN": {"Br": {"spin": 1, "highest_filled_level_eV": -7.75}, "Pd": {"spin": 0, "highest_filled_level_eV": -4.03, "spin_in_other_methods": {"Hartree–Fock": 2}}}, "energies_eV": [{"distance_Å": 0.3, "r²SCAN": 9815.8, "LDA": 9791.4, "PBE0": 9810.2, "ωB97M-V": 9816.1, "Hartree–Fock": 9827.7, "ZBL": 10012.0, "Kr–C": 9611.4, "Molière": 10155.4}, {"distance_Å": 0.35, "r²SCAN": 6596.5, "LDA": 6576.9, "PBE0": 6592.4, "ωB97M-V": 6597.6, "Hartree–Fock": 6605.2, "ZBL": 6718.1, "Kr–C": 6449.3, "Molière": 7122.3}, {"distance_Å": 0.4, "r²SCAN": 4664.5, "LDA": 4648.3, "PBE0": 4661.6, "ωB97M-V": 4665.7, "Hartree–Fock": 4674.3, "ZBL": 4665.1, "Kr–C": 4467.4, "Molière": 5152.5}, {"distance_Å": 0.45, "r²SCAN": 3315.3, "LDA": 3302.9, "PBE0": 3313.1, "ωB97M-V": 3316.4, "Hartree–Fock": 3321.1, "MP2": 3316.8, "CCSD(T)": 3317.6, "ZBL": 3329.6, "Kr–C": 3175.0, "Molière": 3810.8}, {"distance_Å": 0.5, "r²SCAN": 2361.7, "LDA": 2351.9, "PBE0": 2360.2, "ωB97M-V": 2362.8, "Hartree–Fock": 2365.8, "MP2": 2361.8, "CCSD(T)": 2362.5, "ZBL": 2430.1, "Kr–C": 2305.1, "Molière": 2864.8}, {"distance_Å": 0.6, "r²SCAN": 1296.6, "LDA": 1289.5, "PBE0": 1296.1, "ωB97M-V": 1298.1, "Hartree–Fock": 1300.4, "MP2": 1296.5, "CCSD(T)": 1297.0, "ZBL": 1363.9, "Kr–C": 1278.8, "Molière": 1675.7}, {"distance_Å": 0.7, "r²SCAN": 772.3, "LDA": 766.6, "PBE0": 772.2, "ωB97M-V": 773.8, "Hartree–Fock": 776.6, "MP2": 772.3, "CCSD(T)": 773.0, "ZBL": 806.8, "Kr–C": 747.9, "Molière": 1011.7}, {"distance_Å": 0.8, "r²SCAN": 476.5, "LDA": 471.9, "PBE0": 476.6, "ωB97M-V": 478.0, "Hartree–Fock": 481.0, "MP2": 476.4, "CCSD(T)": 477.3, "ZBL": 496.1, "Kr–C": 454.7, "Molière": 624.3}, {"distance_Å": 0.9, "r²SCAN": 293.9, "LDA": 290.2, "PBE0": 294.1, "ωB97M-V": 295.3, "Hartree–Fock": 298.2, "MP2": 293.5, "CCSD(T)": 294.5, "ZBL": 314.6, "Kr–C": 284.5, "Molière": 391.5}, {"distance_Å": 1.0, "r²SCAN": 179.7, "LDA": 176.8, "PBE0": 180.0, "ωB97M-V": 181.0, "Hartree–Fock": 183.1, "MP2": 179.3, "CCSD(T)": 180.1, "ZBL": 204.5, "Kr–C": 181.9, "Molière": 248.7}, {"distance_Å": 1.1, "r²SCAN": 110.6, "LDA": 108.3, "PBE0": 110.9, "ωB97M-V": 111.7, "Hartree–Fock": 113.4, "MP2": 110.2, "CCSD(T)": 110.9, "ZBL": 135.9, "Kr–C": 118.2, "Molière": 159.5}, {"distance_Å": 1.2, "r²SCAN": 68.55, "LDA": 66.49, "PBE0": 68.96, "ωB97M-V": 69.77, "Hartree–Fock": 71.31, "MP2": 68.08, "CCSD(T)": 68.91, "ZBL": 92.09, "Kr–C": 77.81, "Molière": 103.2}, {"distance_Å": 1.3, "r²SCAN": 42.39, "LDA": 40.61, "PBE0": 42.82, "ωB97M-V": 43.61, "Hartree–Fock": 45.39, "MP2": 41.98, "CCSD(T)": 42.77, "ZBL": 63.5, "Kr–C": 51.71, "Molière": 67.23}, {"distance_Å": 1.4, "r²SCAN": 25.88, "LDA": 24.3, "PBE0": 26.32, "ωB97M-V": 27.03, "Hartree–Fock": 28.9, "MP2": 25.56, "CCSD(T)": 26.3, "ZBL": 44.49, "Kr–C": 34.63, "Molière": 44.06}, {"distance_Å": 1.5, "r²SCAN": 15.28, "LDA": 13.88, "PBE0": 15.72, "ωB97M-V": 16.37, "Hartree–Fock": 18.18, "MP2": 15.07, "CCSD(T)": 15.72, "ZBL": 31.64, "Kr–C": 23.35, "Molière": 29.02}, {"distance_Å": 1.6, "r²SCAN": 8.417, "LDA": 7.168, "PBE0": 8.859, "ωB97M-V": 9.449, "Hartree–Fock": 11.16, "MP2": 8.345, "CCSD(T)": 8.883, "ZBL": 22.8, "Kr–C": 15.82, "Molière": 19.2}, {"distance_Å": 1.8, "r²SCAN": 1.146, "LDA": 0.173, "PBE0": 1.579, "ωB97M-V": 2.06, "Hartree–Fock": 3.408, "MP2": 1.537, "CCSD(T)": 1.652, "ZBL": 12.27, "Kr–C": 7.358, "Molière": 8.5}, {"distance_Å": 2.0, "r²SCAN": -1.707, "LDA": -2.448, "PBE0": -1.365, "ωB97M-V": -1.036, "Hartree–Fock": -0.233, "MP2": -1.116, "CCSD(T)": -1.223, "ZBL": 6.868, "Kr–C": 3.468, "Molière": 3.81}, {"distance_Å": 2.2, "r²SCAN": -2.751, "LDA": -3.214, "PBE0": -2.452, "ωB97M-V": -2.183, "Hartree–Fock": -1.77, "MP2": -1.995, "CCSD(T)": -2.293, "ZBL": 3.965, "Kr–C": 1.652, "Molière": 1.725}], "closest_approach": {"about": "The turning point of a head-on collision with that energy in the centre-of-mass frame, by interpolating each method's energies.", "values": [{"energy_eV": 1, "distance_Å": {"r²SCAN": 1.807, "LDA": 1.763, "PBE0": 1.828, "ωB97M-V": 1.851, "Hartree–Fock": 1.912, "MP2": 1.828, "CCSD(T)": 1.832, "ZBL": 2.739, "Kr–C": 2.337, "Molière": 2.339}, "formulas'_errors_in_%_of_r²SCAN's_distance": {"ZBL": 51.6, "Kr–C": 29.3, "Molière": 29.4}, "of_the_methods_but_Hartree–Fock": {"spread_in_%_of_r²SCAN's_distance": 4.9, "against_ZBL": "all stop the atoms closer together"}}, {"energy_eV": 3, "distance_Å": {"r²SCAN": 1.728, "LDA": 1.695, "PBE0": 1.744, "ωB97M-V": 1.762, "Hartree–Fock": 1.816, "MP2": 1.738, "CCSD(T)": 1.745, "ZBL": 2.305, "Kr–C": 2.039, "Molière": 2.06}, "formulas'_errors_in_%_of_r²SCAN's_distance": {"ZBL": 33.4, "Kr–C": 18.0, "Molière": 19.2}, "of_the_methods_but_Hartree–Fock": {"spread_in_%_of_r²SCAN's_distance": 3.9, "against_ZBL": "all stop the atoms closer together"}}, {"energy_eV": 10, "distance_Å": {"r²SCAN": 1.573, "LDA": 1.552, "PBE0": 1.58, "ωB97M-V": 1.59, "Hartree–Fock": 1.621, "MP2": 1.571, "CCSD(T)": 1.58, "ZBL": 1.869, "Kr–C": 1.719, "Molière": 1.76}, "formulas'_errors_in_%_of_r²SCAN's_distance": {"ZBL": 18.9, "Kr–C": 9.3, "Molière": 11.9}, "of_the_methods_but_Hartree–Fock": {"spread_in_%_of_r²SCAN's_distance": 2.4, "against_ZBL": "all stop the atoms closer together"}}, {"energy_eV": 30, "distance_Å": {"r²SCAN": 1.371, "LDA": 1.36, "PBE0": 1.373, "ωB97M-V": 1.379, "Hartree–Fock": 1.392, "MP2": 1.368, "CCSD(T)": 1.373, "ZBL": 1.516, "Kr–C": 1.436, "Molière": 1.492}, "formulas'_errors_in_%_of_r²SCAN's_distance": {"ZBL": 10.6, "Kr–C": 4.8, "Molière": 8.9}, "of_the_methods_but_Hartree–Fock": {"spread_in_%_of_r²SCAN's_distance": 1.4, "against_ZBL": "all stop the atoms closer together"}}, {"energy_eV": 100, "distance_Å": {"r²SCAN": 1.121, "LDA": 1.116, "PBE0": 1.122, "ωB97M-V": 1.123, "Hartree–Fock": 1.127, "MP2": 1.12, "CCSD(T)": 1.122, "ZBL": 1.178, "Kr–C": 1.14, "Molière": 1.207}, "formulas'_errors_in_%_of_r²SCAN's_distance": {"ZBL": 5.1, "Kr–C": 1.7, "Molière": 7.7}, "of_the_methods_but_Hartree–Fock": {"spread_in_%_of_r²SCAN's_distance": 0.6, "against_ZBL": "all stop the atoms closer together"}}, {"energy_eV": 300, "distance_Å": {"r²SCAN": 0.896, "LDA": 0.893, "PBE0": 0.896, "ωB97M-V": 0.897, "Hartree–Fock": 0.899, "MP2": 0.895, "CCSD(T)": 0.896, "ZBL": 0.911, "Kr–C": 0.888, "Molière": 0.958}, "formulas'_errors_in_%_of_r²SCAN's_distance": {"ZBL": 1.7, "Kr–C": -0.8, "Molière": 7.0}, "of_the_methods_but_Hartree–Fock": {"spread_in_%_of_r²SCAN's_distance": 0.4, "against_ZBL": "all stop the atoms closer together"}}, {"energy_eV": 1000, "distance_Å": {"r²SCAN": 0.649, "LDA": 0.648, "PBE0": 0.649, "ωB97M-V": 0.649, "Hartree–Fock": 0.65, "MP2": 0.649, "CCSD(T)": 0.649, "ZBL": 0.658, "Kr–C": 0.645, "Molière": 0.702}, "formulas'_errors_in_%_of_r²SCAN's_distance": {"ZBL": 1.4, "Kr–C": -0.6, "Molière": 8.3}, "of_the_methods_but_Hartree–Fock": {"spread_in_%_of_r²SCAN's_distance": 0.2, "against_ZBL": "all stop the atoms closer together"}}, {"energy_eV": 3000, "distance_Å": {"r²SCAN": 0.4646, "LDA": 0.464, "PBE0": 0.4645, "ωB97M-V": 0.4646, "Hartree–Fock": 0.4648, "MP2": 0.4643, "CCSD(T)": 0.4644, "ZBL": 0.4662, "Kr–C": 0.4586, "Molière": 0.4918}, "formulas'_errors_in_%_of_r²SCAN's_distance": {"ZBL": 0.3, "Kr–C": -1.3, "Molière": 5.8}, "of_the_methods_but_Hartree–Fock": {"spread_in_%_of_r²SCAN's_distance": 0.1, "against_ZBL": "all stop the atoms closer together"}}]}, "momentum_transfer_cross_section": {"about": "The classical scattering integral of 1 − cos θ over the impact area, at that energy in the centre-of-mass frame, by our own quadrature. A calculated curve counts only where it's positive, so the pair's attraction is left out. The nuclear stopping is the energy that the moving atom loses to one at rest, integrated over the impact area, and so is that area times half its loss in a head-on collision. It's for the elements' mean masses, and leaves out electronic stopping.", "values": [{"energy_eV": 100, "area_Å²": {"r²SCAN": 4.51, "LDA": 4.47, "PBE0": 4.52, "ωB97M-V": 4.53, "Hartree–Fock": 4.57, "MP2": 4.49, "CCSD(T)": 4.52, "ZBL": 5.07, "Kr–C": 4.7, "Molière": 5.2}, "formulas'_errors_in_%_of_r²SCAN's_area": {"ZBL": 12.5, "Kr–C": 4.3, "Molière": 15.4}, "nuclear_stopping": {"Br on Pd": {"energy_in_the_laboratory_eV": 175, "eV_Å²": {"r²SCAN": 387.0, "ZBL": 435.0}}, "Pd on Br": {"energy_in_the_laboratory_eV": 233, "eV_Å²": {"r²SCAN": 515.0, "ZBL": 579.0}}}}, {"energy_eV": 300, "area_Å²": {"r²SCAN": 2.95, "LDA": 2.94, "PBE0": 2.95, "ωB97M-V": 2.96, "Hartree–Fock": 2.97, "MP2": 2.95, "CCSD(T)": 2.96, "ZBL": 3.1, "Kr–C": 2.94, "Molière": 3.38}, "formulas'_errors_in_%_of_r²SCAN's_area": {"ZBL": 5.0, "Kr–C": -0.3, "Molière": 14.4}, "nuclear_stopping": {"Br on Pd": {"energy_in_the_laboratory_eV": 525, "eV_Å²": {"r²SCAN": 760.0, "ZBL": 798.0}}, "Pd on Br": {"energy_in_the_laboratory_eV": 700, "eV_Å²": {"r²SCAN": 1010.0, "ZBL": 1060.0}}}}, {"energy_eV": 1000, "area_Å²": {"r²SCAN": 1.65, "LDA": 1.64, "PBE0": 1.65, "ωB97M-V": 1.65, "Hartree–Fock": 1.66, "MP2": 1.65, "CCSD(T)": 1.65, "ZBL": 1.68, "Kr–C": 1.61, "Molière": 1.91}, "formulas'_errors_in_%_of_r²SCAN's_area": {"ZBL": 1.7, "Kr–C": -2.5, "Molière": 15.4}, "nuclear_stopping": {"Br on Pd": {"energy_in_the_laboratory_eV": 1751, "eV_Å²": {"r²SCAN": 1420.0, "ZBL": 1440.0}}, "Pd on Br": {"energy_in_the_laboratory_eV": 2332, "eV_Å²": {"r²SCAN": 1890.0, "ZBL": 1920.0}}}}, {"energy_eV": 3000, "area_Å²": {"r²SCAN": 0.863, "LDA": 0.86, "PBE0": 0.862, "ωB97M-V": 0.863, "Hartree–Fock": 0.863, "MP2": 0.863, "CCSD(T)": 0.863, "ZBL": 0.879, "Kr–C": 0.849, "Molière": 0.997}, "formulas'_errors_in_%_of_r²SCAN's_area": {"ZBL": 1.9, "Kr–C": -1.6, "Molière": 15.6}, "nuclear_stopping": {"Br on Pd": {"energy_in_the_laboratory_eV": 5253, "eV_Å²": {"r²SCAN": 2220.0, "ZBL": 2260.0}}, "Pd on Br": {"energy_in_the_laboratory_eV": 6996, "eV_Å²": {"r²SCAN": 2960.0, "ZBL": 3010.0}}}}]}, "electronic_states": {"about": "In r²SCAN. The screening is the energy as a share of the bare nuclei's repulsion. The spin is the excess of electrons with one spin over those with the other, or 2S. Where S² is well over S(S + 1), the determinant mixes several spin states, and its spin needn't be the true ground state's. Other methods' spins are given where their lowest configuration's differs. A dipole is positive if the second atom's end is. The next configuration's energy is over the lowest's, and is given only where one that was run lies within 1 eV. It has to differ in its numbers of σ, π, δ or φ electrons, or of doubly filled orbitals.", "values": [{"distance_Å": 0.3, "screening": 0.127, "electrons": "30 σ, 36 π, 12 δ, 3 φ", "spin": 1, "S²": 0.75, "highest_filled_level_eV": -3.04, "dipole_D": -2.27, "starts_tried": 15}, {"distance_Å": 0.35, "screening": 0.0996, "electrons": "31 σ, 36 π, 12 δ, 2 φ", "spin": 1, "S²": 1.75, "highest_filled_level_eV": -2.18, "dipole_D": 4.33, "spin_in_other_methods": {"PBE0": 3, "ωB97M-V": 3, "Hartree–Fock": 3}, "next_configuration_eV": 0.12, "starts_tried": 18}, {"distance_Å": 0.4, "screening": 0.0805, "electrons": "32 σ, 36 π, 12 δ, 1 φ", "spin": 1, "S²": 0.75, "highest_filled_level_eV": -3.85, "dipole_D": -1.22, "starts_tried": 16}, {"distance_Å": 0.45, "screening": 0.0644, "electrons": "33 σ, 36 π, 12 δ", "spin": 1, "S²": 0.75, "highest_filled_level_eV": -2.18, "dipole_D": 2.67, "next_configuration_eV": 0.74, "starts_tried": 11}, {"distance_Å": 0.5, "screening": 0.0509, "electrons": "33 σ, 36 π, 12 δ", "spin": 1, "S²": 0.75, "highest_filled_level_eV": -2.25, "dipole_D": -2.14, "starts_tried": 9}, {"distance_Å": 0.6, "screening": 0.0336, "electrons": "33 σ, 36 π, 12 δ", "spin": 1, "S²": 0.75, "highest_filled_level_eV": -2.57, "dipole_D": -0.77, "starts_tried": 8}, {"distance_Å": 0.7, "screening": 0.0233, "electrons": "33 σ, 36 π, 12 δ", "spin": 1, "S²": 0.75, "highest_filled_level_eV": -2.88, "dipole_D": 0.18, "starts_tried": 6}, {"distance_Å": 0.8, "screening": 0.0164, "electrons": "33 σ, 36 π, 12 δ", "spin": 1, "S²": 0.75, "highest_filled_level_eV": -3.92, "dipole_D": -1.27, "starts_tried": 5}, {"distance_Å": 0.9, "screening": 0.0114, "electrons": "33 σ, 36 π, 12 δ", "spin": 1, "S²": 0.75, "highest_filled_level_eV": -5.56, "dipole_D": -0.76, "starts_tried": 6}, {"distance_Å": 1.0, "screening": 0.00775, "electrons": "33 σ, 36 π, 12 δ", "spin": 1, "S²": 0.76, "highest_filled_level_eV": -5.97, "dipole_D": 0.05, "starts_tried": 6}, {"distance_Å": 1.1, "screening": 0.00525, "electrons": "33 σ, 36 π, 12 δ", "spin": 1, "S²": 0.76, "highest_filled_level_eV": -5.8, "dipole_D": 0.83, "next_configuration_eV": 0.38, "starts_tried": 6}, {"distance_Å": 1.2, "screening": 0.00355, "electrons": "34 σ, 35 π, 12 δ", "spin": 1, "S²": 0.75, "highest_filled_level_eV": -5.69, "dipole_D": 0.61, "next_configuration_eV": 0.18, "starts_tried": 6}, {"distance_Å": 1.3, "screening": 0.00238, "electrons": "34 σ, 35 π, 12 δ", "spin": 1, "S²": 0.75, "highest_filled_level_eV": -5.52, "dipole_D": 1.09, "next_configuration_eV": 0.51, "starts_tried": 6}, {"distance_Å": 1.4, "screening": 0.00156, "electrons": "34 σ, 35 π, 12 δ", "spin": 1, "S²": 0.75, "highest_filled_level_eV": -5.42, "dipole_D": 1.39, "next_configuration_eV": 0.65, "starts_tried": 10}, {"distance_Å": 1.5, "screening": 0.000989, "electrons": "34 σ, 35 π, 12 δ", "spin": 1, "S²": 0.75, "highest_filled_level_eV": -5.4, "dipole_D": 1.59, "next_configuration_eV": 0.64, "starts_tried": 11}, {"distance_Å": 1.6, "screening": 0.000581, "electrons": "34 σ, 35 π, 12 δ", "spin": 1, "S²": 0.75, "highest_filled_level_eV": -5.41, "dipole_D": 1.76, "next_configuration_eV": 0.54, "starts_tried": 12}, {"distance_Å": 1.8, "screening": 8.89e-05, "electrons": "34 σ, 35 π, 12 δ", "spin": 1, "S²": 0.76, "highest_filled_level_eV": -5.5, "dipole_D": 2.11, "next_configuration_eV": 0.25, "starts_tried": 13}, {"distance_Å": 2.0, "screening": -0.000147, "electrons": "34 σ, 35 π, 12 δ", "spin": 1, "S²": 0.76, "highest_filled_level_eV": -5.63, "dipole_D": 2.59, "next_configuration_eV": 0.02, "starts_tried": 16}, {"distance_Å": 2.2, "screening": -0.000261, "electrons": "33 σ, 36 π, 12 δ", "spin": 1, "S²": 0.75, "highest_filled_level_eV": -5.87, "dipole_D": 3.82, "next_configuration_eV": 0.12, "starts_tried": 18}]}, "convergence_with_the_basis": [{"distance_Å": 0.45, "r²SCAN_eV": {"double_zeta": 3344.0, "triple_zeta": 3315.3, "quadruple_zeta": 3311.9}, "triple_over_quadruple_in_%": 0.1}, {"distance_Å": 0.9, "r²SCAN_eV": {"double_zeta": 296.2, "triple_zeta": 293.9, "quadruple_zeta": 292.9}, "triple_over_quadruple_in_%": 0.3}, {"distance_Å": 1.4, "r²SCAN_eV": {"double_zeta": 26.4, "triple_zeta": 25.88, "quadruple_zeta": 25.78}, "triple_over_quadruple_in_%": 0.4}, {"distance_Å": 1.8, "r²SCAN_eV": {"double_zeta": 1.225, "triple_zeta": 1.146, "quadruple_zeta": 1.117}, "triple_over_quadruple_in_%": 2.5}], "against_VASP": {"about": "How close VASP's PAW files can come. These are other runs than those above: r²SCAN without spin and with Fermi smearing of 0.3 eV, for the pair and its atoms, so that both codes treat spin and occupations alike. The values are free energies. VASP had its PBE-made files, a cubic box of 11 Å and the stated cutoff. Its error is against PySCF with all electrons, and includes those of its frozen cores, its overlapping spheres, its cutoff and its box, and that of PySCF's basis. The box's reached 3.5% in tests with Cs, at 3 eV. VASP's error is given as a percentage only where the all-electron repulsion is over 3 eV. A null is a run that didn't converge or finish, as VASP's may not where its spheres overlap far.", "values": [{"distance_Å": 1.0, "all_electrons_eV": 180.2, "VASP_eV": {"Br and Pd at 400 eV": 113.8, "Br and Pd_pv at 400 eV": 134.7, "Br_GW and Pd_sv_GW at 900 eV": 136.2}, "error_in_%": {"Br and Pd at 400 eV": -36.8, "Br and Pd_pv at 400 eV": -25.2, "Br_GW and Pd_sv_GW at 900 eV": -24.4}}, {"distance_Å": 1.1, "all_electrons_eV": 110.8, "VASP_eV": {"Br and Pd at 400 eV": 79.18, "Br and Pd_pv at 400 eV": 89.3, "Br_GW and Pd_sv_GW at 900 eV": 88.9}, "error_in_%": {"Br and Pd at 400 eV": -28.6, "Br and Pd_pv at 400 eV": -19.4, "Br_GW and Pd_sv_GW at 900 eV": -19.8}}, {"distance_Å": 1.2, "all_electrons_eV": 68.67, "VASP_eV": {"Br and Pd at 400 eV": 55.44, "Br and Pd_pv at 400 eV": 59.73, "Br_GW and Pd_sv_GW at 900 eV": 58.49}, "error_in_%": {"Br and Pd at 400 eV": -19.3, "Br and Pd_pv at 400 eV": -13.0, "Br_GW and Pd_sv_GW at 900 eV": -14.8}}, {"distance_Å": 1.3, "all_electrons_eV": 42.57, "VASP_eV": {"Br and Pd at 400 eV": 38.11, "Br and Pd_pv at 400 eV": 39.52, "Br_GW and Pd_sv_GW at 900 eV": 38.28}, "error_in_%": {"Br and Pd at 400 eV": -10.5, "Br and Pd_pv at 400 eV": -7.2, "Br_GW and Pd_sv_GW at 900 eV": -10.1}}, {"distance_Å": 1.4, "all_electrons_eV": 26.07, "VASP_eV": {"Br and Pd at 400 eV": 24.93, "Br and Pd_pv at 400 eV": 25.28, "Br_GW and Pd_sv_GW at 900 eV": 24.49}, "error_in_%": {"Br and Pd at 400 eV": -4.4, "Br and Pd_pv at 400 eV": -3.0, "Br_GW and Pd_sv_GW at 900 eV": -6.0}}, {"distance_Å": 1.5, "all_electrons_eV": 15.46, "VASP_eV": {"Br and Pd at 400 eV": 15.25, "Br and Pd_pv at 400 eV": 15.38, "Br_GW and Pd_sv_GW at 900 eV": 14.98}, "error_in_%": {"Br and Pd at 400 eV": -1.4, "Br and Pd_pv at 400 eV": -0.5, "Br_GW and Pd_sv_GW at 900 eV": -3.1}}, {"distance_Å": 1.6, "all_electrons_eV": 8.584, "VASP_eV": {"Br and Pd at 400 eV": 8.544, "Br and Pd_pv at 400 eV": 8.641, "Br_GW and Pd_sv_GW at 900 eV": 8.451}, "error_in_%": {"Br and Pd at 400 eV": -0.5, "Br and Pd_pv at 400 eV": 0.7, "Br_GW and Pd_sv_GW at 900 eV": -1.6}}, {"distance_Å": 1.8, "all_electrons_eV": 1.264, "VASP_eV": {"Br and Pd at 400 eV": 1.234, "Br and Pd_pv at 400 eV": 1.27, "Br_GW and Pd_sv_GW at 900 eV": 1.228}}, {"distance_Å": 2.0, "all_electrons_eV": -1.647, "VASP_eV": {"Br and Pd at 400 eV": -1.689, "Br and Pd_pv at 400 eV": -1.66, "Br_GW and Pd_sv_GW at 900 eV": -1.672}}, {"distance_Å": 2.2, "all_electrons_eV": -2.614, "VASP_eV": {"Br and Pd at 400 eV": -2.656, "Br and Pd_pv at 400 eV": -2.625, "Br_GW and Pd_sv_GW at 900 eV": -2.63}}]}, "notes_on_the_results": {"doubts": ["At 0.5 Å a coupled-cluster amplitude is over 0.25, so one determinant describes the pair poorly, and MP2 and CCSD(T) are less sure there."]}, "run_times": ["a free atom's levels in PySCF, in r²SCAN and then Hartree–Fock, to choose its frozen core, 2 runs (1 atoms): 4 to 5 s each on 16 vCPUs (AMD EPYC).", "all-electron runs of a free atom in PySCF: a search of its configurations in r²SCAN, and then LDA, PBE0, ωB97M-V, Hartree–Fock, MP2 and CCSD(T), 2 runs (1 atoms): 13 to 96 s each on 16 vCPUs (AMD EPYC).", "all-electron runs of the pair at each distance in PySCF: a search of its configurations in r²SCAN, and then LDA, PBE0, ωB97M-V, Hartree–Fock, MP2 and CCSD(T) (2 atoms): 3,627 s on 32 vCPUs (AMD EPYC).", "a search of the pair's configurations, in all-electron Hartree–Fock in PySCF (2 atoms): 1,518 s on 16 vCPUs (AMD EPYC).", "all-electron runs of a free atom in PySCF, from each high-spin filling of its s and d orbitals: r²SCAN, LDA, PBE0, ωB97M-V, Hartree–Fock, MP2 and CCSD(T) (1 atoms): 70 s on 16 vCPUs (AMD EPYC).", "all-electron r²SCAN single points without spin in PySCF, of the pair and its atoms (2 atoms): 148 s on 16 vCPUs (AMD EPYC)."]}